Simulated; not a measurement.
{"formula": "BaMg2Si2O7", "space_group": "C2/c", "property": "surface energy and band edges", "of": {"face": "(1 1 -2)", "termination": "Ba, with BaO at 0.14 Å and 4 O at 0.50 Å beneath it as cut"}, "method": {"name": "r²SCAN on a slab, with HSE06 for the band edges that are marked so", "program": "dft", "known_error": "In our tests on ten faces, ionisation energies were on average 0.4 eV off in HSE06 and 0.8 in r²SCAN, and up to 1.1 and 1.7 too low (MgO), and seven faces' affinities 0.3 and 0.4 eV off on average, and up to 0.9 and 1.2; the surface energy is untested."}, "notes": ["The band edges are the crystal's own, and leave out the face's states in the gap.", "The slab is bare and stoichiometric. A learned potential (PET-OMat) chose its cut and starting positions, from which r²SCAN relaxed it, with its middle held. A reconstruction may have been missed.", "The remaining notes are on the crystal's structure and ground state.", "The gap in r²SCAN is typically 20 to 30% too narrow, by our tests."], "caution": "Some of these results are doubtful; see the notes after them.", "values": {"surface_energy_J_per_m2": 1.01, "ionisation_energy_eV": 6.33, "electron_affinity_eV": 0.88, "ionisation_energy_hse06_eV": 7.11, "electron_affinity_hse06_eV": 0.64, "gap_at_face_eV": 4.0, "filled_surface_states_above_valence_top_eV": 0.92, "empty_surface_states_below_conduction_bottom_eV": 0.53, "tensile_surface_stress_averaged_over_directions_N_per_m": -0.3, "outer_atoms_move_out_from_slab_middle_A": {"Ba": -0.42}}, "structure": {"cell": {"a": 7.245, "b": 12.688, "c": 13.755, "beta": 90.21}, "sites": [["Ba", "8f", 0.1996, 0.0179, 0.1204], ["Mg", "4e", 0, 0.2293, 0.25], ["Mg", "4e", 0, 0.7691, 0.25], ["Mg", "8f", 0.0391, 0.235, 0.5095], ["Si", "8f", 0.1762, 0.3957, 0.6207], ["Si", "8f", 0.2142, 0.3729, 0.1337], ["O", "8f", 0.0049, 0.3204, 0.8654], ["O", "8f", 0.0762, 0.2741, 0.1138], ["O", "8f", 0.0911, 0.483, 0.1204], ["O", "8f", 0.1148, 0.1158, 0.9408], ["O", "8f", 0.1704, 0.1151, 0.2957], ["O", "8f", 0.222, 0.1418, 0.7536], ["O", "8f", 0.2514, 0.1394, 0.486]], "relaxed_in": "r²SCAN", "starting_structure": "a measured one from the Crystallography Open Database", "slab": {"atoms": 240, "thickness_A": 23.2, "surface_cell": {"a": 7.31, "b": 18.61, "gamma": 89.6}}}, "ground_state": {"method": "r²SCAN", "program": "dft", "energy_above_hull_meV_per_atom": 3, "magnetic_order": "none"}, "notes_on_the_results": {"notes": ["The lowest of the face's empty states lies only 1.41 eV under the vacuum level, and so may reach well outside the face.", "The cut breaks 11.8 Ba–O (2.75 to 2.97 Å) and 7.4 Mg–O (1.95 to 2.60 Å) bonds per nm², besides 1.5 Ba–O (3.37 Å) contacts, for the two new faces together.", "Another cut of this face gives 1.01 J/m²."]}, "run_times": {"this_property": ["The learned potential PET-OMat, first guess at the structure, which DFT may not use (48 atoms): 16 s on 4 vCPUs (AMD EPYC).", "The learned potential PET-OMat, screening and relaxations of candidate slabs, 5 runs: from 8 s (at most 128 atoms) to 26 min (at most 200 atoms, 9 faces) on 16 vCPUs, summing to 48 min.", "r²SCAN relaxation in a fixed cell, 8 runs (cell with vacuum): from 31 s (48 atoms, 9 k-points, 7 steps) to 3.1 min (240 atoms, 3 k-points, 7 steps) on 16 vCPUs (AMD EPYC), summing to 14 min.", "r²SCAN single point, 12 runs: from 8 s (48 atoms, 4 k-points, cell with vacuum) to 2.9 min (240 atoms, 6 k-points, cell with vacuum) on 16 vCPUs (AMD EPYC), summing to 13 min.", "r²SCAN single point, 3 runs: from 37 s (48 atoms, 36 k-points) to 2.0 min (96 atoms, 6 k-points, cell with vacuum) on 4 vCPUs (AMD EPYC), summing to 3.3 min.", "r²SCAN single point with band energies, 4 runs (cell with vacuum): from 65 s (96 atoms, 9 k-points, bands at 20 k-points) to 5.7 min (240 atoms, 6 k-points, bands at 11 k-points) on 16 vCPUs (AMD EPYC), summing to 15 min.", "r²SCAN single point with band energies, 2 runs (48 atoms, 12 k-points, bands at 1 k-point): 21 to 24 s each on 4 vCPUs (AMD EPYC).", "HSE06 single point (48 atoms, 12 k-points): 28 s on 16 vCPUs (AMD EPYC).", "HSE06 single point, 4 runs (cell with vacuum): from 41 s (48 atoms, 4 k-points) to 3.2 min (144 atoms, 2 k-points) on 16 vCPUs (AMD EPYC), summing to 8.6 min.", "Together these used 26 vCPU-hours.", "These runs were for 4 cuts of its faces together."]}}